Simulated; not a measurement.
{"material": "amorphous SiO₂/largely crystalline HfO₂ with an oxide layer of 50% Be and 50% Nb", "family": "dipole layers between amorphous silica and largely crystalline hafnia", "design": {"dopant": "Nb", "codopant": "Be", "share": 50}, "added_cations_1e14_per_cm2": {"Be": 3.63, "Nb": 3.63}, "method": "Learned potentials made this structure. NEP89 quenched the two films, and PET-MAD relaxed them, and then, with every mass set to 25 u, melted the middle of the stack at 5000 K, held it at 3200 K for 4.5 ps, cooled it to 1400 K in 9 ps and then to 100 K, and relaxed it. r²SCAN at 500 eV (PAW, Γ point, dipole correction) then relaxed it for up to 12 steps, towards 0.12 eV/Å. Atoms tagged 0 stayed where the potentials put them, and those tagged 2 moved as one body. The undoped stacks' and crystalline oxides' values were calculated beforehand in the DFT code, with the same PAW files. A threshold shift is the vacuum step of a blank, which is the same stack with a layer of HfO₂, less this stack's.", "check_against_measurements": "This method missed its check: for six elements, differences between mean shifts were 0.32 V off, where 0.25 was allowed and predicting no change gives 0.44. That supports a large change's direction, and not its size. The other quantities are unchecked. No measured shift was compared for Be. No measured shift was compared for Nb.", "limits": "There is no silicon channel, gate metal or fixed charge, and the layer was put at the interface by hand. The potentials have no explicit long-range electrostatics. PET-MAD's energies favour large dipoles more than r²SCAN's do, so it probably exaggerates differences between layers. The slab's free faces can set its gap. The melt's height is fixed by an assumed volume for each oxide, which the added thickness mostly repeats.", "note": "This is one small glass. Its step scatters from glass to glass by 0.6 to 1.2 V, depending on the layer, so only the mean of many is a prediction. A state's shares are as the DFT code divides it among the atoms, and another division would give other shares.", "zero_of_the_shifts": "The blank only adds HfO₂ to HfO₂, which should shift nothing, yet its vacuum step lies 0.26 ± 0.05 V from that of the stack with no layer, for an unknown cause. So the zero of these shifts is unsure by about that much, and those from the blank were mostly more negative than the measured ones. This layer's mean shift is negative from the blank and positive from the stack with no layer, so the calculation doesn't show which way it moves a threshold.", "threshold_shift_of_all_cells_V": {"mean": -0.103, "standard_error": 0.074, "cells": 126, "mean_from_the_stack_with_no_layer": 0.166}, "r2SCAN": {"vacuum_step_hafnia_less_silica_eV": -1.437, "slab_gap_eV": 3.637, "highest_filled_state_shares": {"O": 0.94, "Si": 0.0, "Hf": 0.06, "Nb": 0.0, "Be": 0.0}, "lowest_empty_state_shares": {"O": 0.31, "Si": 0.02, "Hf": 0.06, "Nb": 0.61, "Be": 0.0}, "threshold_shift_V": -0.185, "largest_force_left_eV_per_angstrom": 0.064, "dopants": {"Be": {"effective_coordination_number": 3.44, "oxygen_bond_angstrom": 1.597, "share_of_its_oxygens_on_Si": 0.38, "share_of_its_oxygens_on_Hf": 0.69}, "Nb": {"effective_coordination_number": 5.02, "oxygen_bond_angstrom": 1.939, "share_of_its_oxygens_on_Si": 0.3, "share_of_its_oxygens_on_Hf": 0.7}}, "Si_O_Si_bridges": 42, "oxygens_on_one_Si": 12, "O_O_bonds": 0}, "structure_from_the_learned_potentials": {"cell_angstrom": [10.5, 10.5, 28.0], "elements": "O Si O Si O O O Si Si Si Si O O O O O O O Si O O O O O O O O Si Si O O O Si Si Si Si O O O O O Si O Si Si O O Si O O O Si Si Si O O Si O O O O O O O O O O Si Si O O Si O O O O Hf O Hf O Hf O O O O O O O Hf O O O O Hf O Hf Hf Hf Hf Hf O O O O O O O O Hf Hf O O O O O O O O Hf Hf O O Hf O Hf O O Hf O Hf O Hf O O Hf O Hf O Hf Hf O Hf O O O Nb Be Be O O O Nb O O O Nb O Be O O Nb O Be O O O", "tags": "1110001101110111100011001101110100101100111100011110000000010000010000011221121111111212211212212211222212111121112221121222222221121121221211221111111111111111111111", "positions_angstrom": [[8.688, 4.828, 12.057], [3.981, 3.217, 15.759], [10.3, 1.192, 12.305], [8.991, 2.382, 6.106], [5.299, 9.043, 7.005], [9.316, 6.219, 5.02], [2.86, 1.841, 10.34], [8.952, 0.91, 11.45], [4.609, 7.704, 7.588], [2.018, 5.74, 10.776], [3.522, 1.913, 11.822], [1.975, 9.954, 9.877], [9.418, 9.768, 7.367], [1.431, 0.437, 16.186], [6.954, 5.664, 9.465], [2.016, 7.281, 10.192], [4.394, 5.142, 9.278], [3.86, 3.095, 7.893], [1.38, 1.75, 6.465], [6.755, 5.609, 5.012], [0.124, 2.357, 14.94], [4.927, 7.634, 9.167], [10.026, 8.776, 5.019], [5.055, 3.831, 5.753], [6.638, 2.475, 9.724], [8.829, 1.121, 9.79], [8.08, 2.36, 7.46], [5.474, 6.224, 9.833], [9.668, 5.696, 11.141], [9.202, 7.207, 11.577], [10.437, 7.407, 7.217], [7.689, 1.756, 12.036], [5.292, 5.45, 5.686], [2.692, 6.386, 6.037], [2.594, 0.774, 9.165], [8.342, 5.941, 8.645], [5.36, 6.528, 11.424], [9.571, 5.449, 9.55], [0.071, 2.704, 6.378], [8.96, 0.892, 5.401], [2.028, 4.594, 9.612], [2.088, 8.746, 10.941], [0.668, 5.438, 11.599], [9.798, 8.675, 11.238], [9.948, 10.167, 5.869], [8.339, 5.241, 7.205], [8.464, 3.611, 5.187], [7.58, 1.528, 8.782], [8.717, 9.788, 11.621], [0.765, 8.886, 11.926], [3.469, 3.433, 12.343], [4.161, 2.634, 6.371], [5.199, 0.071, 7.52], [8.218, 5.172, 5.586], [0.951, 0.298, 5.866], [2.693, 2.35, 5.699], [10.4, 7.28, 5.586], [2.547, 5.174, 7.13], [3.906, 0.121, 8.498], [10.178, 8.709, 9.66], [8.208, 7.57, 8.486], [5.4, 6.366, 7.053], [3.919, 6.022, 5.002], [6.625, 0.3, 8.227], [1.715, 1.569, 8.028], [5.09, 1.472, 11.672], [4.995, 1.237, 6.394], [9.597, 8.398, 8.217], [3.162, 4.442, 8.458], [3.12, 7.67, 6.931], [1.366, 6.71, 5.185], [6.374, 2.411, 11.334], [2.407, 5.35, 18.294], [1.749, 9.509, 22.993], [1.75, 6.011, 22.998], [9.683, 6.586, 14.655], [9.184, 3.888, 18.843], [1.747, 2.509, 22.994], [8.978, 8.385, 15.311], [7.262, 1.443, 15.059], [4.37, 0.801, 18.866], [10.454, 6.109, 19.225], [0.158, 2.483, 19.321], [0.079, 10.048, 19.159], [2.409, 3.42, 15.875], [4.154, 4.262, 20.984], [9.621, 7.62, 17.178], [9.403, 4.267, 20.983], [2.9, 7.76, 22.569], [5.13, 9.848, 13.93], [4.727, 3.896, 17.089], [9.407, 7.759, 20.984], [7.859, 3.739, 17.207], [2.896, 0.76, 22.566], [6.675, 0.762, 21.18], [5.793, 7.678, 14.773], [0.314, 9.509, 21.464], [5.564, 6.011, 21.468], [0.861, 6.061, 17.422], [8.825, 7.51, 18.964], [9.4, 0.766, 20.981], [1.429, 4.262, 21.179], [9.44, 9.513, 22.932], [9.438, 2.514, 22.934], [5.253, 5.521, 19.144], [9.442, 6.011, 22.94], [2.42, 9.55, 14.38], [4.305, 6.939, 13.696], [8.732, 2.566, 15.765], [6.372, 5.139, 17.569], [6.679, 4.263, 21.178], [9.54, 1.334, 17.299], [8.008, 2.456, 19.42], [4.471, 8.95, 16.153], [4.15, 0.761, 20.984], [7.001, 6.011, 22.997], [4.191, 9.512, 22.942], [7.644, 7.746, 13.92], [0.868, 0.618, 13.992], [8.146, 0.762, 22.566], [7.851, 9.348, 18.723], [4.191, 6.009, 22.937], [8.15, 7.76, 22.568], [1.434, 7.761, 21.178], [2.896, 4.259, 22.568], [6.998, 2.513, 22.995], [6.681, 7.76, 21.18], [5.56, 2.512, 21.468], [7.0, 9.51, 22.994], [8.776, 0.684, 19.033], [7.129, 9.292, 15.786], [5.562, 9.51, 21.469], [5.216, 2.541, 19.4], [5.34, 9.581, 19.417], [0.311, 2.512, 21.465], [6.383, 5.706, 13.834], [8.148, 4.262, 22.567], [1.425, 0.76, 21.177], [1.169, 0.971, 18.124], [0.313, 6.012, 21.468], [2.771, 2.193, 18.603], [3.753, 4.068, 18.955], [4.156, 7.767, 20.987], [4.188, 2.511, 22.936], [6.317, 6.663, 16.409], [5.87, 0.261, 15.451], [0.927, 3.355, 15.858], [6.374, 9.679, 18.334], [0.043, 4.244, 16.911], [4.568, 4.119, 14.564], [5.923, 0.427, 17.489], [8.262, 5.712, 13.7], [10.011, 9.813, 14.535], [6.017, 3.887, 11.912], [3.404, 8.764, 11.924], [4.697, 4.911, 12.849], [8.415, 4.168, 14.66], [3.554, 9.868, 13.242], [2.801, 0.845, 12.837], [3.14, 5.87, 11.928], [2.643, 9.267, 16.256], [7.929, 5.773, 18.822], [4.05, 7.293, 12.175], [2.796, 10.135, 18.103], [1.801, 7.655, 16.566], [4.451, 1.652, 15.635]]}, "structure_after_r2SCAN": {"cell_angstrom": [10.5, 10.5, 28.0], "elements": "O Si O Si O O O Si Si Si Si O O O O O O O Si O O O O O O O O Si Si O O O Si Si Si Si O O O O O Si O Si Si O O Si O O O Si Si Si O O Si O O O O O O O O O O Si Si O O Si O O O O Hf O Hf O Hf O O O O O O O Hf O O O O Hf O Hf Hf Hf Hf Hf O O O O O O O O Hf Hf O O O O O O O O Hf Hf O O Hf O Hf O O Hf O Hf O Hf O O Hf O Hf O Hf Hf O Hf O O O Nb Be Be O O O Nb O O O Nb O Be O O Nb O Be O O O", "tags": "1110001101110111100011001101110100101100111100011110000000010000010000011221121111111212211212212211222212111121112221121222222221121121221211221111111111111111111111", "positions_angstrom": [[8.51, 4.751, 11.92], [3.658, 2.798, 15.631], [10.188, 1.01, 12.237], [8.991, 2.382, 6.106], [5.299, 9.043, 7.005], [9.316, 6.219, 5.02], [2.712, 1.683, 10.371], [8.833, 0.801, 11.398], [4.609, 7.704, 7.588], [1.886, 5.576, 10.752], [3.4, 1.679, 11.833], [1.987, 9.781, 9.768], [9.418, 9.768, 7.367], [1.065, -0.11, 16.063], [6.944, 5.675, 9.467], [1.809, 7.128, 10.207], [4.373, 5.127, 9.289], [3.86, 3.095, 7.893], [1.38, 1.75, 6.465], [6.755, 5.609, 5.012], [-0.165, 1.847, 14.852], [4.897, 7.608, 9.177], [10.026, 8.776, 5.019], [5.055, 3.831, 5.753], [6.568, 2.435, 9.714], [8.782, 1.098, 9.766], [8.08, 2.36, 7.46], [5.454, 6.201, 9.859], [9.605, 5.619, 11.141], [9.242, 7.142, 11.574], [10.437, 7.407, 7.217], [7.565, 1.62, 12.009], [5.292, 5.45, 5.686], [2.692, 6.386, 6.037], [2.543, 0.679, 9.136], [8.342, 5.941, 8.645], [5.307, 6.425, 11.458], [9.571, 5.438, 9.536], [0.071, 2.704, 6.378], [8.96, 0.892, 5.401], [1.977, 4.48, 9.561], [1.999, 8.614, 10.882], [0.573, 5.215, 11.616], [9.729, 8.63, 11.215], [9.948, 10.167, 5.869], [8.339, 5.241, 7.205], [8.464, 3.611, 5.187], [7.552, 1.534, 8.768], [8.565, 9.677, 11.529], [0.704, 8.914, 11.899], [3.303, 3.2, 12.36], [4.161, 2.634, 6.371], [5.199, 0.071, 7.52], [8.218, 5.172, 5.586], [0.951, 0.298, 5.866], [2.693, 2.35, 5.699], [10.4, 7.28, 5.586], [2.547, 5.174, 7.13], [3.906, 0.121, 8.498], [10.165, 8.707, 9.657], [8.208, 7.57, 8.486], [5.4, 6.366, 7.053], [3.919, 6.022, 5.002], [6.625, 0.3, 8.227], [1.715, 1.569, 8.028], [4.98, 1.309, 11.618], [4.995, 1.237, 6.394], [9.597, 8.398, 8.217], [3.162, 4.442, 8.458], [3.12, 7.67, 6.931], [1.366, 6.71, 5.185], [6.254, 2.273, 11.305], [1.922, 4.832, 18.126], [1.218, 8.95, 22.844], [1.219, 5.452, 22.848], [9.414, 6.133, 14.674], [8.725, 3.392, 18.713], [1.217, 1.949, 22.845], [8.733, 8.016, 15.222], [6.962, 1.048, 14.974], [3.906, 0.265, 18.728], [9.97, 5.535, 19.052], [-0.349, 1.925, 19.178], [-0.416, 9.506, 19.018], [2.086, 2.986, 15.656], [3.624, 3.702, 20.835], [9.247, 7.159, 17.09], [8.873, 3.707, 20.834], [2.369, 7.2, 22.42], [4.919, 9.46, 13.901], [4.312, 3.424, 17.016], [8.877, 7.2, 20.835], [7.482, 3.339, 17.023], [2.366, 0.2, 22.417], [6.144, 0.202, 21.031], [5.578, 7.314, 14.8], [-0.217, 8.95, 21.315], [5.034, 5.451, 21.319], [0.402, 5.58, 17.231], [8.349, 6.98, 18.825], [8.87, 0.206, 20.832], [0.898, 3.702, 21.03], [8.91, 8.954, 22.783], [8.908, 1.954, 22.785], [4.768, 4.999, 19.048], [8.911, 5.452, 22.79], [2.222, 9.17, 14.272], [4.085, 6.625, 13.683], [8.465, 2.156, 15.646], [5.934, 4.68, 17.488], [6.148, 3.703, 21.029], [9.119, 0.778, 17.137], [7.523, 1.949, 19.21], [4.169, 8.548, 16.115], [3.62, 0.201, 20.835], [6.47, 5.451, 22.848], [3.66, 8.952, 22.792], [7.413, 7.358, 13.871], [0.664, 0.176, 13.862], [7.615, 0.202, 22.416], [7.374, 8.796, 18.644], [3.66, 5.449, 22.788], [7.62, 7.201, 22.419], [0.903, 7.201, 21.029], [2.366, 3.699, 22.419], [6.467, 1.954, 22.846], [6.15, 7.2, 21.031], [5.03, 1.953, 21.318], [6.469, 8.95, 22.845], [8.278, 0.17, 18.862], [6.891, 8.906, 15.741], [5.031, 8.95, 21.32], [4.712, 2.001, 19.269], [4.834, 9.022, 19.261], [-0.219, 1.952, 21.316], [6.137, 5.351, 13.968], [7.618, 3.702, 22.418], [0.895, 0.201, 21.028], [0.694, 0.418, 17.992], [-0.217, 5.452, 21.319], [2.289, 1.666, 18.435], [3.256, 3.547, 18.809], [3.625, 7.207, 20.838], [3.657, 1.951, 22.787], [5.983, 6.323, 16.492], [5.596, -0.112, 15.421], [0.608, 2.894, 15.691], [5.918, 9.134, 18.231], [-0.345, 3.718, 16.716], [4.362, 3.764, 14.554], [5.599, -0.032, 17.449], [8.016, 5.326, 13.662], [9.765, 9.359, 14.304], [5.877, 3.731, 11.919], [3.3, 8.526, 11.871], [4.508, 4.655, 12.878], [8.191, 3.683, 14.419], [3.399, 9.56, 13.202], [2.71, 0.564, 12.814], [3.075, 5.655, 11.819], [2.312, 8.765, 16.143], [7.443, 5.242, 18.781], [3.953, 7.06, 12.144], [2.334, 9.589, 17.998], [1.431, 7.155, 16.369], [4.149, 1.239, 15.538]]}, "run_times": ["melt and quench of 2 cells with the learned potential PET-MAD, 64 runs (166 atoms): 3,505 to 8,430 s each on 4 vCPUs (AMD EPYC).", "r²SCAN relaxation, 128 runs (166 atoms): 115 to 928 s each on 16 vCPUs (AMD EPYC, Intel Xeon).", "HSE06 single point, 4 runs (166 atoms): 408 to 660 s each on 16 vCPUs (AMD EPYC, Intel Xeon)."]}